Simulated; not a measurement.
{"formula": "PtCu4Zn5", "space_group": "P4/mmm", "property": "Bader charges", "method": {"name": "r²SCAN, with Bader's analysis of the density", "program": "our DFT code", "known_error": "In our tests on over 100 crystals, our DFT code's and VASP's mean charges of an element differed by 0.01 e in the median, and by about 0.3 e at most, in perchlorates, where our DFT code's match a calculation with all the electrons."}, "notes": ["Sites are numbered by element in the order of the structure's list, and are given only where an element's atoms differ by 0.05 e or more.", "A Bader charge is not an oxidation state: in a salt it's usually smaller, and in an alloy it also counts how the atoms share the space.", "Our own script averages the atoms' charges, and gives any maximum of the density on a bond between two like atoms of a non-metal or metalloid to those atoms.", "Electrons between the atoms, as in an electride, count as an atom's unless the density has a maximum there.", "The values leave out spin–orbit coupling."], "structure": {"cell": {"a": 2.911, "c": 15.083}, "sites": [["Pt", "1a", 0, 0, 0], ["Cu", "2g", 0, 0, 0.2092], ["Cu", "2g", 0, 0, 0.4029], ["Zn", "1d", 0.5, 0.5, 0.5], ["Zn", "2h", 0.5, 0.5, 0.1103], ["Zn", "2h", 0.5, 0.5, 0.3054]], "relaxed_in": "r²SCAN", "starting_structure": "a calculated one from the Alexandria database"}, "values": {"mean_charges_e": {"Pt": -0.73, "Cu": -0.16, "Zn": 0.28}, "charges_of_unlike_sites_e": {"Zn1": 0.17, "Zn2": 0.43, "Zn3": 0.17}, "mean_basin_volumes_Å3": {"Pt": 18.4, "Cu": 12.7, "Zn": 11.8}}, "ground_state": {"method": "r²SCAN", "program": "our DFT code", "energy_above_hull_meV_per_atom": 26, "magnetic_order": "none"}, "run_times": {"this_property": ["Our DFT code, r²SCAN single point with Bader charges (10 atoms, 676 k-points): 36 s on 4 vCPUs (AMD EPYC)."]}}